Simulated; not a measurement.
{"step": "Al(C2H5)F* → Al(C2H5)* + F*", "face": "Al₃Ti(110)", "about": "Part of a network of reactions for the thermal atomic layer deposition of Al3Ti on itself. The slab was cut from the crystal at rev-vdW-DF2's lattice (a = 3.833, c = 8.610 Å), and is 8.1 Å thick, with its lowest 57% of atoms held and Al outermost. In rev-vdW-DF2 it had the lowest surface energy of 23 endings of 9 low-index faces that aren't polar, each in its smallest cell, at chemical potentials midway between those of the film's equilibria with its two neighbouring solids. In rev-vdW-DF2's tests of this slab with Cl, CO and an adatom, a finer k-mesh than the energies' moved an energy of adsorption by up to 0.03 eV (1.9%), a wider cell (where the site was the same) by 0.007 eV (0.5%), and more held layers by 0.07 eV (4.5%), where the percentages are of those energies' mean size.", "method": "Plane-wave PAW DFT in our DFT code. rev-vdW-DF2 made the structures and vibrations, from starts that learned potentials proposed, and r²SCAN+rVV10, optB88-vdW and RPBE are single points on those structures. optB88-vdW is close kin to rev-vdW-DF2, so their agreement shows little, and RPBE has no dispersion, so it binds large fragments too weakly. A star marks what is adsorbed. Each fragment is alone in its cell on a clean face, where a film that grows is crowded and rough. Energies are electronic, with no zero-point energy unless they say so. The slab is Al66Ti18, with its lowest 48 atoms held, in a cell of 1.40 nm² by 25 Å, with a dipole correction. Its k-mesh is 2×2 shifted for structures and 3×3 shifted for energies, which are extrapolated from a Gaussian smearing of 0.2 eV. Each energy had a search for lower electronic states. rev-vdW-DF2's also tested for a magnet, and the other methods have spin only where it found one. Wavenumbers are with the slab held still, so by the reduced mass the stretch of a bond to one of its atoms is too low, by up to about half where that atom is much the lighter. Reactants and products are each at their lowest found, and apart, from runs that aren't among those timed here. Atoms count as bonded within 1.22 times the sum of their covalent radii plus 0.1 Å, and hollows of different stacking aren't told apart.", "search": "The learned potential PET-MAD began 18 scans and 40 guesses with the bonds half made, and refined the lowest, which it also tried at 24 other places. Another learned potential climbed from 32 copies of the lowest tops. DFT tried 4 of the lowest paths, and a lower one may exist. Moves between sites and conformers are taken to be faster than the step. One calculator jumped between all these structures, which is the likely cause of any warning on its trajectory's energy.", "known_errors": ["Against 15 barriers of small molecules on Ru, Rh, Ir and NiAl, derived from measurements (three are those of functionals that match molecular beams, one of them RPBE), the mean absolute error was 0.41 eV (46% of the mean size) in rev-vdW-DF2, 0.50 (55%) in r²SCAN+rVV10, 0.35 (39%) in optB88-vdW and 0.16 (18%) in RPBE. On average rev-vdW-DF2 put the 7 from the gas 0.56 eV (77%) too low, the 5 splittings on the surface 0.29 eV (31%) too low and the 3 recombinations 0.28 eV (22%) too high. In rev-vdW-DF2, 29 differences between them of over 0.2 eV (0.87 on average) were 58% off, and 86% had the right sign. So rev-vdW-DF2 missed our pass mark (0.2 eV and 25%, with differences under 50% off and 85% right in sign). RPBE met it. Trends between faces are barely tested. No measured case had a halogen, a precursor or a large ligand, or was on Mo or a silicide.", "In all 26 whole reactions that were checked against tabulated enthalpies (of metal halides, carbonyls and RuO₄), all four methods put the way from the gaseous precursor to the film too far uphill, by a mean 1.6 to 1.9 eV a molecule (47% to 57% of the mean size). Their spread doesn't show this error, and how it's shared among the steps is unknown.", "A random 162 steps were searched again on PET-MAD alone, about three times as hard and from another seed. In rev-vdW-DF2 its top was over 0.1 eV lower (about 14% of a typical barrier) in 24, and that much higher in 11. Only 10 of the lower ones were converged saddles that lead to the products, and those were at most 0.5 eV lower.", "As a test of the program alone, VASP made r²SCAN+rVV10 single points on the same structures for 1099 steps of smaller fragments without spin. Its barriers differed from our DFT code's by a mean 0.004 eV (0.6% of their mean size), and by at most 0.03."], "outcome": "The top is a saddle that was converged on DFT's forces, with a negative curvature along its mode. DFT relaxations from its two sides gave the structures before and after it. Those could stop at 0.05 eV/Å, so either may be a shelf and no true minimum.", "top_above_the_reactants_eV": {"rev-vdW-DF2": 0.51, "r²SCAN+rVV10": 0.6, "optB88-vdW": 0.52, "RPBE": 0.48, "range": "0.12 eV, 23% of their mean size (0.09 eV without RPBE)"}, "reaction_energy_eV": {"rev-vdW-DF2": 0.45, "r²SCAN+rVV10": 0.48, "optB88-vdW": 0.47, "RPBE": 0.38, "range": "0.10 eV, 22% of their mean size (0.03 eV without RPBE)", "signs": "agree"}, "rates": {"about": "By transition-state theory, at kT/h over the highest in free energy of the top and the two sides, with no tunnelling, diffusion or count of equivalent paths. Where two fragments meet, a constant is per site, and is to be multiplied by both coverages. The adsorbate's atoms vibrate harmonically on a rigid slab, with imaginary modes and those under 50 cm⁻¹ raised to that, which understates the entropy of what is loosely bound.", "°C": [200, 300, 400], "forward": {"rev-vdW-DF2_zero_point_change_to_the_top_eV": -0.01, "rev-vdW-DF2_prefactor_over_the_top_at_300_°C_per_s": "8.0e+12", "log10_rate_constant_per_s": {"rev-vdW-DF2": [7.6, 8.5, 9.2], "r²SCAN+rVV10": [6.6, 7.8, 8.6], "optB88-vdW": [7.5, 8.5, 9.2], "RPBE": [7.9, 8.8, 9.5], "range": [1.3, 1.0, 0.9], "range_without_RPBE": [1.0, 0.7, 0.6]}}, "backward": {"rev-vdW-DF2_zero_point_change_to_the_top_eV": 0.0, "rev-vdW-DF2_prefactor_over_the_top_at_300_°C_per_s": "2.2e+12", "log10_rate_constant_per_s": {"rev-vdW-DF2": [11.7, 11.8, 11.9], "r²SCAN+rVV10": [11.1, 11.3, 11.5], "optB88-vdW": [11.8, 11.9, 12.0], "RPBE": [11.3, 11.5, 11.6], "range": [0.7, 0.6, 0.5], "range_without_RPBE": [0.7, 0.6, 0.5]}}}, "in_rev-vdW-DF2": {"apart": {"Al(C2H5)F*": "Al to 4 Al and 1 Ti; F to 1 Al", "Al(C2H5)*": "Al to 4 Al and 1 Ti", "F*": "F to 2 Al"}, "along_the_path": {"before": {"eV_against_the_top_on_the_structures_mesh": -0.48, "parting_Al1–F9_Å": 1.89, "bonded": "Al to 4 Al and 1 Ti; F to 1 Al"}, "top": {"eV_against_the_top_on_the_structures_mesh": 0.0, "parting_Al1–F9_Å": 2.69, "bonded": "Al to 4 Al and 1 Ti; F to 2 Al"}, "after": {"eV_against_the_top_on_the_structures_mesh": -0.03, "parting_Al1–F9_Å": 2.81, "bonded": "Al to 4 Al and 1 Ti; F to 2 Al"}}, "at_the_top": {"bonds_to_the_slab_Å": {"Al1–Ti(s)": [2.56], "Al1–Al(s)": [2.82, 2.88, 2.92, 3.05], "F9–Al(s)": [1.81, 2.29]}, "own_bonds_Å": {"Al1–C2": 1.98, "C2–H3": 1.1, "C2–H4": 1.1, "C2–C5": 1.54, "C5–H6": 1.1, "C5–H7": 1.1, "C5–H8": 1.1}, "bader_charge_e": -0.95, "bader_charges_e": {"Al1": 0.7, "C2": -0.67, "H3": -0.01, "H4": -0.0, "C5": 0.03, "H6": -0.02, "H7": -0.01, "H8": -0.01, "F9": -0.97}, "work_function_eV": {"clean": 4.3, "with_it": 4.27}, "d_band_centre_of_the_bonded_atoms_when_clean_eV": 1.23, "largest_move_of_a_slab_atom_Å": 0.15, "wavenumbers_cm-1": "90i 16 58 76 99 131 161 189 229 274 407 591 594 900 930 973 1164 1210 1362 1390 1444 1457 2919 2923 2955 2977 2992", "structure_Å": "Al1 0.00 0.00 1.27; C2 -0.22 0.05 3.23; H3 -0.31 1.11 3.55; H4 0.71 -0.33 3.68; C5 -1.42 -0.76 3.74; H6 -2.37 -0.39 3.32; H7 -1.51 -0.72 4.83; H8 -1.33 -1.83 3.46; F9 0.48 -2.63 1.52; Ti(s) 0.16 -0.09 -1.28; Al(s) 1.55 2.11 -0.02; Al(s) -1.20 -2.30 0.01; Al(s) -1.24 2.16 -0.04; Al(s) 1.58 -2.34 0.10"}}, "run_times": ["a search for a fragment's poses with the learned potential PET-MAD (93 atoms): 535 s on 16 vCPUs (Intel Xeon).", "a search for a step's saddles with the learned potential PET-MAD (93 atoms): 691 s on 16 vCPUs (AMD EPYC).", "rev-vdW-DF2 search for a saddle and its ends in our DFT code, with the learned potential PET-MAD choosing the steps, 2 runs (93 atoms): 456 to 1,848 s each on 16 vCPUs (Intel Xeon).", "rev-vdW-DF2 relaxation of a slab in our DFT code (84 atoms): 22 s on 16 vCPUs (AMD EPYC).", "rev-vdW-DF2 single point on a slab in our DFT code, with a search for lower electronic states, 3 runs (84 to 93 atoms): 16 to 525 s each on 16 vCPUs (AMD EPYC, Intel Xeon).", "r²SCAN+rVV10 single point on a slab in our DFT code, with a search for lower electronic states, 2 runs (84 to 93 atoms): 87 to 112 s each on 16 vCPUs (AMD EPYC).", "optB88-vdW single point on a slab in our DFT code, with a search for lower electronic states, 2 runs (84 to 93 atoms): 23 to 41 s each on 16 vCPUs (AMD EPYC).", "RPBE single point on a slab in our DFT code, with a search for lower electronic states, 2 runs (84 to 93 atoms): 21 to 96 s each on 16 vCPUs (AMD EPYC, Intel Xeon).", "searches for saddles and their ends with a learned potential, and not DFT (93 atoms): 33 s on one shared H100.", "rev-vdW-DF2 force constants of an adsorbate by finite differences in our DFT code, 2 runs (93 atoms): 394 to 811 s each on 16 vCPUs (AMD EPYC, Intel Xeon)."]}